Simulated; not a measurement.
{"formula": "La14Co3Pt6", "space_group": "P3m1", "property": "Bader charges", "method": {"name": "r²SCAN, with Bader's analysis of the density", "program": "our DFT code", "known_error": "In our tests on over 100 crystals, our DFT code's and VASP's mean charges of an element differed by 0.01 e in the median, and by about 0.3 e at most, in perchlorates, where our DFT code's match a calculation with all the electrons."}, "notes": ["Sites are numbered by element in the order of the structure's list, and are given only where an element's atoms differ by 0.05 e or more.", "A Bader charge is not an oxidation state: in a salt it's usually smaller, and in an alloy it also counts how the atoms share the space.", "Our own script averages the atoms' charges, and gives any maximum of the density on a bond between two like atoms of a non-metal or metalloid to those atoms.", "Electrons between the atoms, as in an electride, count as an atom's unless the density has a maximum there.", "The values leave out spin–orbit coupling.", "The remaining notes are on the crystal's structure and ground state.", "r²SCAN puts the magnetic metals Cr, Fe and Co too low in energy beside many of their compounds, so one that has been made can seem unstable, most of all where that element is among its competing phases."], "structure": {"cell": {"a": 10.195, "c": 7.096}, "sites": [["La", "1a", 0, 0, 0], ["La", "1b", "1/3", "2/3", 0.4906], ["La", "3d", 0.124, 0.876, 0.4397], ["La", "3d", 0.2088, 0.7912, 0.9326], ["La", "3d", 0.5363, 0.4637, 0.2579], ["La", "3d", 0.7963, 0.2037, 0.7728], ["Co", "1a", 0, 0, 0.664], ["Co", "1b", "1/3", "2/3", 0.1581], ["Co", "1c", "2/3", "1/3", 0.0367], ["Pt", "3d", 0.4803, 0.5197, 0.6754], ["Pt", "3d", 0.8526, 0.1474, 0.1811]], "relaxed_in": "r²SCAN", "starting_structure": "a calculated one from the Alexandria database"}, "values": {"mean_charges_e": {"La": 1.17, "Co": -1.53, "Pt": -1.97}, "charges_of_unlike_sites_e": {"La1": 1.06, "La2": 1.04, "La3": 1.14, "La4": 1.11, "La5": 1.25, "La6": 1.27, "Co1": -1.68, "Co2": -1.68, "Co3": -1.23}, "mean_basin_volumes_Å3": {"La": 25.4, "Co": 26.1, "Pt": 34.1}}, "ground_state": {"method": "r²SCAN", "program": "our DFT code", "energy_above_hull_meV_per_atom": 56, "magnetic_order": "none"}, "run_times": {"this_property": ["Our DFT code, r²SCAN single point with Bader charges (23 atoms, 175 k-points): 1.7 min on 16 vCPUs (Intel Xeon)."]}}